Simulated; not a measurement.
{"formula": "La3S4", "space_group": "I-43d", "property": "relaxed structure and ground state", "method": {"name": "r²SCAN", "program": "dft", "in_general": "The crystal is relaxed with density functional theory in a plane-wave PAW code, using r²SCAN, a meta-GGA functional, with spin. DFT starts from a learned potential's guess (PET-MAD or PET-OMat) where that lies near the starting structure, and from the starting structure too where the guess goes far. A few collinear magnetic orders are tried wherever a moment survives, and the relaxation keeps the starting symmetry unless such an order lowers it. All this is at 0 K, for perfectly ordered crystals, without zero-point energy, spin–orbit coupling, a Hubbard U or long-range dispersion forces."}, "structure": {"cell": {"a": 8.758}, "sites": [["La", "12a", 0.375, 0, 0.25], ["S", "16c", 0.0746, 0.0746, 0.0746]], "relaxed_in": "r²SCAN", "starting_structure": "a measured one from the Crystallography Open Database", "before_relaxation": {"space_group": "I-43d", "cell": {"a": 8.73}, "sites": [["La", "12a", 0.375, 0, 0.25], ["S", "16c", 0.075, 0.075, 0.075]]}}, "values": {"volume_Å3_per_atom": 23.99, "density_g_per_cm3": 5.39, "formation_energy_eV_per_atom": -2.469, "cohesive_energy_eV_per_atom": 5.84, "band_gap_eV": 0.0, "magnetic_order": "none"}, "measured": ["Measured at an unlisted temperature: a = 8.730 Å (Bulletin de la Societe Chimique de France, page 30, 1969; COD 1539565). The relaxed volume is 1.0% larger. In the measured cell, the relaxed fractional coordinates put every atom within 0.01 Å of its measured place."], "notes_on_the_results": {"notes": ["Relaxed La₃S₄: space group I-43d, 14 atoms in the primitive cell, 23.99 Å³ per atom, 5.39 g/cm³", "Neighbours: La has 8 S (4 at 2.95 and 4 at 3.12 Å). S has 6 La (3 at 2.95 and 3 at 3.12 Å).", "Formation energy: −2.469 eV per atom, from double hcp La (space group P6_3/mmc) and orthorhombic S₈ (space group Fddd).", "Magnetism: no moments. No lower state came from starting with parallel or opposed spins.", "Band gap (r²SCAN): none, so it is a metal. The density of states at the Fermi level, averaged over about 0.1 eV, is 0.94 per eV per atom."]}, "run_times": {"this_calculation": ["r²SCAN single point, 9 runs (14 atoms): from 6 s (5×5×5 k-mesh, light settings) to 22 s (5×5×5 k-mesh, spin-polarised, light settings) on 4 vCPUs (AMD EPYC), summing to 1.8 min.", "r²SCAN single point, 3 runs (spin-polarised, light settings): from 9 s (14 atoms, 5×5×5 k-mesh) to 26 s (28 atoms, 64 k-points) on 16 vCPUs (AMD EPYC), summing to 56 s.", "r²SCAN relaxation (14 atoms, 5×5×5 k-mesh, 4 steps): 15 s on 16 vCPUs (Intel Xeon).", "r²SCAN single point with band energies (14 atoms, 6×6×6 k-mesh, bands at 47 k-points): 8 s on 16 vCPUs (AMD EPYC).", "Together these used 28 vCPU-minutes."]}}